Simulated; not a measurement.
{"formula": "Y3Pd7Ge4", "space_group": "C2/m", "property": "Bader charges", "method": {"name": "r²SCAN, with Bader's analysis of the density", "program": "our DFT code", "known_error": "In our tests on over 100 crystals, our DFT code's and VASP's mean charges of an element differed by 0.01 e in the median, and by about 0.3 e at most, in perchlorates, where our DFT code's match a calculation with all the electrons."}, "notes": ["Sites are numbered by element in the order of the structure's list, and are given only where an element's atoms differ by 0.05 e or more.", "A Bader charge is not an oxidation state: in a salt it's usually smaller, and in an alloy it also counts how the atoms share the space.", "Our own script averages the atoms' charges, and gives any maximum of the density on a bond between two like atoms of a non-metal or metalloid to those atoms.", "Electrons between the atoms, as in an electride, count as an atom's unless the density has a maximum there."], "structure": {"cell": {"a": 15.668, "b": 4.076, "c": 9.527, "beta": 125.34}, "sites": [["Y", "2a", 0, 0, 0], ["Y", "4i", 0.3255, 0, 0.3288], ["Pd", "2c", 0, 0, 0.5], ["Pd", "4i", 0.1693, 0, 0.4251], ["Pd", "4i", 0.3066, 0, 0.9679], ["Pd", "4i", 0.4897, 0, 0.7168], ["Ge", "4i", 0.109, 0, 0.8259], ["Ge", "4i", 0.3355, 0, 0.7343]], "relaxed_in": "r²SCAN", "starting_structure": "a calculated one from the Alexandria database"}, "values": {"mean_charges_e": {"Y": 1.77, "Pd": -0.63, "Ge": -0.21}, "charges_of_unlike_sites_e": {"Pd1": -0.7, "Pd2": -0.62, "Pd3": -0.66, "Pd4": -0.59, "Ge1": -0.13, "Ge2": -0.3}, "mean_basin_volumes_Å3": {"Y": 14.9, "Pd": 19.2, "Ge": 17.3}}, "ground_state": {"method": "r²SCAN", "program": "our DFT code", "energy_above_hull_meV_per_atom": 3, "magnetic_order": "none"}, "run_times": {"this_property": ["Our DFT code, r²SCAN single point with Bader charges (14 atoms, 400 k-points): 27 s on 16 vCPUs (AMD EPYC)."]}}